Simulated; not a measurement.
{"reaction": "Si(vinyl)4 → SiH(vinyl)3 + C2H2", "what": "β-Hydride elimination from vinyl in tetravinylsilane, in the gas", "ligands": {"vinyl": "vinyl"}, "about": "Each species is calculated as one uncharged molecule in vacuum, in its lowest form found, whatever its form in a real solid, liquid or vapour. Molecules are chosen to fill series, and some have never been made.", "series": ["β-Hydride elimination from vinyl in M(vinyl)4, in the gas", "β-Hydride elimination from X in SiX4, in the gas", "β-Hydride elimination from vinyl in Si(vinyl)Z3, in the gas"], "method": {"program": "The DFT code, in Gaussian basis sets, with all electrons and scalar relativity (X2C).", "structures": "Shapes, conformers and spins were searched with the learned potential OrbMol-v2. The lowest few of each spin were then relaxed in PBE0-D3(BJ), which also gave the harmonic vibrations. That used x2c-TZVPPall on C and H, and the energies' basis on other atoms.", "energies": "Single points on those structures, each with a search for lower electronic states, in x2c-TZVPPall (quadruple zeta from K on) with added diffuse functions, and with no counterpoise correction. Open shells are unrestricted, and so is a singlet where that lowers it. Each species has the spin that is lowest in ωB97M-V, which is the main method. ωB97M(2) is a double hybrid.", "CCSD(T)": "On restricted Hartree–Fock orbitals, in x2c-TZVPPall, plus MP2's change on going to x2c-QZVPPall with added diffuse functions. Hf to Hg instead have cc-pwCVTZ-PP and cc-pwCVQZ-PP, with core potentials. The valence is correlated, with any shells just under it, and the rest is frozen. It isn't extrapolated to a complete basis.", "thermal_terms": "An ideal gas at 1 bar, of rigid rotors with PBE0-D3(BJ)'s unscaled harmonic vibrations. The entropy of modes under about 100 cm⁻¹ is damped by Grimme's formula. Only one conformer counts, so entropies and free energies of floppy molecules are rough. All the methods share these terms, and the spin–orbit shift.", "charges_and_bond_orders": "Intrinsic charges and spin populations come from the DFT code's own form of intrinsic atomic orbitals, and bond orders are Wiberg–Mayer indices in similar orbitals.", "spin_orbit_coupling": "Only degenerate radicals' first-order lowering is counted, from their PBE0 orbitals, or for a free atom from the DFT code's built-in PBE atom."}, "check_against_measurements": "This kind of step is unchecked, as the check had no such case. On 16 measured enthalpies of reductive elimination (of H2, CH4, SiH4 or a halogen, mostly from groups 13 and 14), ωB97M-V is off by a mean of 11 kJ/mol (3.7%), and passes the marks that were set beforehand.", "check_of_the_search": "Of 139 random reactions that were searched again, with 2.5 times the effort and other random starts, 0 of 263 species and 2 of 32 saddles came out over 4 kJ/mol lower. The largest fall in a barrier was 41 kJ/mol (13%). The reaction enthalpies moved by a mean of 0.1 kJ/mol (0.04%). That leaves out 1 whose repeat hadn't ended.", "products_less_reactants": {"enthalpy_at_298_K_kJ_per_mol": {"ωB97M-V": 182.1, "PBE0-D3(BJ)": 201.6, "r²SCAN-D4": 192.2, "ωB97M(2)": 177.7, "CCSD(T)": 175.7}, "agreement": "The 5 values agree on its sign. They span 26 kJ/mol, or 14% of ωB97M-V's.", "its_parts_kJ_per_mol": {"ωB97M-V electronic energy": 198.4, "spin–orbit shift": 0.0, "PBE0-D3(BJ) zero-point energy": -19.0, "heating to 298 K": 2.6}, "PBE0-D3(BJ)_entropy_at_298_K_J_per_mol_K": 138, "ωB97M-V_Gibbs_energy_at_1_bar_kJ_per_mol": {"298 K": 141, "500 K": 112, "700 K": 82}, "D3(BJ)_dispersion's_part_of_PBE0's_value_kJ_per_mol": 11.6}, "barrier": {"path": "One step, in the reactant's spin, in which a hydrogen moves from the ligand's β carbon to the centre, through a four-membered ring. No other mechanism was searched, and one may be faster.", "search": "It's the lowest found in 48 tries with the learned potential OrbMol-v2, refined in PBE0-D3(BJ). It was followed downhill to both sides in PBE0-D3(BJ) too.", "check_against_measurements": "This reaction counts as unchecked, as the check had too few cases like it. A check on 9 measured activation energies (of β-hydride elimination from alkyls of B, Al and Ga, and of the decay of SiH4, Si2H6 and GeH4) missed its marks, as only 5 gave a saddle in PBE0. With ωB97M-V added for such saddles, 9 of the same cases give one, and ωB97M-V is off by a mean of 10 kJ/mol (6.3%), and most on Si2H6, whose saddle lies under its products. Its changes between like molecules are 83% off, and too few are clear for a verdict.", "from_the_separate_reactants_to_the_saddle_without_tunnelling": {"enthalpy_at_298_K_kJ_per_mol": {"ωB97M-V": 371.3, "PBE0-D3(BJ)": 370.6, "r²SCAN-D4": 363.3, "ωB97M(2)": 377.0, "CCSD(T)": 378.8}, "agreement": "The 5 values agree on its sign. They span 16 kJ/mol, or 4% of ωB97M-V's.", "its_parts_kJ_per_mol": {"ωB97M-V electronic energy": 390.7, "spin–orbit shift": 0.0, "PBE0-D3(BJ) zero-point energy": -20.6, "heating to 298 K": 1.1}, "PBE0-D3(BJ)_entropy_at_298_K_J_per_mol_K": 2, "ωB97M-V_Gibbs_energy_at_1_bar_kJ_per_mol": {"298 K": 371, "500 K": 370, "700 K": 369}, "D3(BJ)_dispersion's_part_of_PBE0's_value_kJ_per_mol": -1.3}, "saddle_in_PBE0-D3(BJ)": {"imaginary_wavenumber_cm⁻¹": 756, "breaking": [{"bond": "C–H", "length_Å": 1.461, "order": 0.35}, {"bond": "Si–C", "length_Å": 2.414, "order": 0.18}], "forming": [{"bond": "Si–H", "length_Å": 1.578, "order": 0.47}], "moving_hydrogen's_intrinsic_charge_e": -0.06, "centre's_intrinsic_charge_e": 1.16, "atoms_Å": "Si 0.000 0.000 0.000; C -1.414 1.987 1.493; C -0.457 1.065 1.498; H -1.661 2.588 2.364; H -2.004 2.184 0.600; H 0.097 0.918 2.427; C 2.254 1.652 -0.084; C 1.747 0.466 -0.413; H 3.272 1.933 -0.336; H 1.665 2.393 0.449; H 2.366 -0.243 -0.954; C -0.944 -0.011 -2.192; C -0.044 -0.890 -2.243; H -1.091 0.682 -0.914; H -1.748 0.572 -2.611; H 0.293 -1.549 -3.025; C -1.276 -2.016 1.459; C -0.385 -1.742 0.510; H -1.810 -1.228 1.981; H -1.512 -3.035 1.750; H 0.120 -2.559 0.004"}}, "rates": {"method": "Transition-state theory for this one path, with no tunnelling or recrossing. It's capped where the step or its reverse would outrun the collisions of hard spheres 5 Å across. It's the forward rate alone, in the high-pressure limit, so a small molecule at a reactor's pressure can be far slower, and a surface far faster. The rates aren't checked against measurements, and an error of 10 kJ/mol changes one 8-fold at 300 °C. The methods share their entropies, whose error can be tenfold too, and isn't in the spread.", "200 °C": {"log10_of_the_rate_per_s": {"ωB97M-V": -27.9, "PBE0-D3(BJ)": -27.8, "r²SCAN-D4": -27.0, "ωB97M(2)": -28.5, "CCSD(T)": -28.7}, "spread_across_methods_in_powers_of_ten": 1.7, "in_ωB97M-V": {"set_by": "the saddle", "ΔH_kJ_per_mol": 372, "log10_of_the_prefactor_of_exp(−ΔH/RT)_per_s": 13.2}}, "300 °C": {"log10_of_the_rate_per_s": {"ωB97M-V": -20.6, "PBE0-D3(BJ)": -20.6, "r²SCAN-D4": -19.9, "ωB97M(2)": -21.1, "CCSD(T)": -21.3}, "spread_across_methods_in_powers_of_ten": 1.4, "in_ωB97M-V": {"set_by": "the saddle", "ΔH_kJ_per_mol": 373, "log10_of_the_prefactor_of_exp(−ΔH/RT)_per_s": 13.3}}, "400 °C": {"log10_of_the_rate_per_s": {"ωB97M-V": -15.5, "PBE0-D3(BJ)": -15.5, "r²SCAN-D4": -14.9, "ωB97M(2)": -16.0, "CCSD(T)": -16.1}, "spread_across_methods_in_powers_of_ten": 1.2, "in_ωB97M-V": {"set_by": "the saddle", "ΔH_kJ_per_mol": 373, "log10_of_the_prefactor_of_exp(−ΔH/RT)_per_s": 13.4}}}, "species": [{"species": "Si(vinyl)4", "name": "tetravinylsilane", "formula": "C8H12Si", "spin": "singlet", "starts_relaxed": {"by the learned potential": 48, "by DFT, until clearly higher": 2}, "in_PBE0-D3(BJ)": {"bonds_to_the_centre": [{"ligand": "vinyl", "count": 4, "distances_Å": {"Si–C": 1.865}, "bond_order": 0.88, "relaxed_force_constant_N_per_m": 293, "ligand's_intrinsic_charge_e": -0.28}], "angles_degrees": {"C–Si–C": [109, 110]}, "centre's_charge_e": {"intrinsic": 1.12, "Bader": 2.86}, "dipole_moment_D": 0.25, "highest_filled_level_eV": -7.65, "orbital_gap_eV": 6.91, "zero_point_energy_kJ_per_mol": 449.7, "entropy_at_298_K_J_per_mol_K": 450, "strongest_harmonic_infrared_bands_[cm⁻¹,km/mol]": [[714, 115], [745, 206], [1004, 81], [1440, 73], [3121, 63]], "atoms_Å": "Si 0.000 0.000 0.000; C -2.272 1.320 1.047; C -1.063 0.823 1.293; H -2.711 1.276 0.054; H -2.874 1.792 1.818; H -0.678 0.901 2.310; C 2.501 1.019 -0.855; C 1.754 0.614 0.169; H 3.524 1.360 -0.728; H 2.119 1.024 -1.871; H 2.202 0.630 1.161; C -1.243 -0.475 -2.494; C -0.640 0.408 -1.702; H -1.622 -0.210 -3.476; H -1.386 -1.506 -2.186; H -0.532 1.429 -2.066; C -0.900 -2.466 1.058; C -0.030 -1.847 0.264; H -1.658 -1.914 1.606; H -0.897 -3.544 1.195; H 0.708 -2.454 -0.259"}}, {"species": "SiH(vinyl)3", "name": "trivinylsilane", "formula": "C6H10Si", "spin": "singlet", "starts_relaxed": {"by the learned potential": 48, "by DFT, until clearly higher": 3}, "in_PBE0-D3(BJ)": {"bonds_to_the_centre": [{"ligand": "H", "count": 1, "distances_Å": {"Si–H": 1.491}, "bond_order": 0.92, "relaxed_force_constant_N_per_m": 273, "ligand's_intrinsic_charge_e": -0.14}, {"ligand": "vinyl", "count": 3, "distances_Å": {"Si–C": 1.864}, "bond_order": 0.89, "relaxed_force_constant_N_per_m": 295, "ligand's_intrinsic_charge_e": -0.27}], "angles_degrees": {"C–Si–C": [110], "C–Si–H": [109]}, "centre's_charge_e": {"intrinsic": 0.96, "Bader": 2.82}, "dipole_moment_D": 0.8, "highest_filled_level_eV": -7.76, "orbital_gap_eV": 7.28, "zero_point_energy_kJ_per_mol": 359.3, "entropy_at_298_K_J_per_mol_K": 388, "strongest_harmonic_infrared_bands_[cm⁻¹,km/mol]": [[591, 64], [826, 336], [1009, 90], [1440, 52], [2184, 145]], "atoms_Å": "Si 0.000 0.000 0.000; H 1.098 0.906 0.444; C 0.438 -2.478 -1.279; C 0.693 -1.716 -0.220; H 0.845 -3.479 -1.385; H -0.194 -2.128 -2.090; H 1.334 -2.123 0.561; C -1.982 0.741 -1.869; C -0.680 0.631 -1.616; H -2.728 0.471 -1.127; H -2.359 1.104 -2.820; H 0.019 0.918 -2.399; C -1.912 -1.116 1.752; C -1.333 -0.006 1.302; H -2.693 -1.098 2.506; H -1.623 -2.095 1.382; H -1.665 0.947 1.712"}}, {"species": "C2H2", "name": "acetylene", "formula": "C2H2", "smiles": "C#C", "spin": "singlet"}], "run_times": ["search over shapes, conformers and spins, with the learned potential OrbMol-v2, 3 runs (4 to 21 atoms): 14 to 102 s each on 4 vCPUs (AMD EPYC).", "PBE0-D3(BJ) relaxations and vibrations, in the DFT code, 2 runs (17 to 21 atoms): 89 to 147 s each on 8 vCPUs (AMD EPYC).", "single points in four functionals, with PBE0's charges and bond orders, in the DFT code, 3 runs (17 to 21 atoms): 75 to 123 s each on 8 vCPUs (AMD EPYC).", "PBE0-D3(BJ) relaxations and vibrations, in the DFT code (4 atoms): 8 s on 4 vCPUs (AMD EPYC).", "single points in four functionals, with PBE0's charges and bond orders, in the DFT code (4 atoms): 18 s on 4 vCPUs (AMD EPYC).", "CCSD(T) in a triple-zeta basis, and MP2 in a quadruple-zeta one, in the DFT code, 2 runs (21 atoms): 246 to 264 s each on 32 vCPUs (AMD EPYC).", "CCSD(T) in a triple-zeta basis, and MP2 in a quadruple-zeta one, in the DFT code (17 atoms): 163 s on 16 vCPUs (AMD EPYC).", "CCSD(T) in a triple-zeta basis, and MP2 in a quadruple-zeta one, in the DFT code (4 atoms): 8 s on 4 vCPUs (AMD EPYC).", "search for the saddle point, with the learned potential OrbMol-v2 (21 atoms): 919 s on 4 vCPUs (AMD EPYC).", "PBE0-D3(BJ) saddle search and vibrations, in the DFT code (21 atoms): 306 s on 8 vCPUs (AMD EPYC)."]}